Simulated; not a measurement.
{"formula": "C18H4CuF10N2O4", "space_group": "P-1", "property": "magnetic ground state among collinear orders", "method": {"name": "r²SCAN+rVV10", "program": "dft", "known_error": "On insulators without a U in our tests, it told rightly whether a magnet has a net moment or is an antiferromagnet in 124 of 135, missed measured ordered moments by 0.4 μB on average, and gave an order to 9 of 22 that really have none. Its competing phases and elements may have used any of our builds. Put on one zero, their energies agreed within 0.13 meV per atom in nine of ten, but about one magnetic run in fifty ended in another state."}, "notes": ["The moments are spins alone, and a site's is that within a sphere whose radius is about 0.4 of its atom's shortest bond.", "A label such as O2 counts that element's sites, in the structure's order.", "Without a U, the gap in r²SCAN+rVV10 of a compound with moments on an open d shell can be several times too narrow."], "caution": "Some of these results are doubtful; see the notes after them.", "structure": {"cell": {"a": 4.65, "b": 12.646, "c": 14.962, "alpha": 91.53, "beta": 93.1, "gamma": 89.68}, "sites": [["Cu", "2i", 0.2388, 0.2509, 0.019], ["C", "2i", 0.1086, 0.5798, 0.0515], ["C", "2i", 0.2046, 0.4772, 0.0634], ["C", "2i", 0.2009, 0.7509, 0.8548], ["C", "2i", 0.2346, 0.2406, 0.8329], ["C", "2i", 0.2191, 0.8699, 0.7205], ["C", "2i", 0.2937, 0.0223, 0.0567], ["C", "2i", 0.3063, 0.7783, 0.7651], ["C", "2i", 0.3324, 0.3681, 0.7114], ["C", "2i", 0.3308, 0.7799, 0.3739], ["C", "2i", 0.3702, 0.2574, 0.355], ["C", "2i", 0.3333, 0.8985, 0.6408], ["C", "2i", 0.3609, 0.2676, 0.7457], ["C", "2i", 0.3632, 0.6787, 0.4072], ["C", "2i", 0.4018, 0.9206, 0.0468], ["C", "2i", 0.456, 0.1645, 0.3959], ["C", "2i", 0.4651, 0.3958, 0.6347], ["C", "2i", 0.4732, 0.8062, 0.2987], ["C", "2i", 0.488, 0.2848, 0.2759], ["O", "2i", 0.0186, 0.1856, 0.8344], ["O", "2i", 0.0502, 0.2155, 0.1283], ["O", "2i", 0.3613, 0.6996, 0.9071], ["O", "2i", 0.3802, 0.28, 0.9009], ["N", "2i", 0.0937, 0.3982, 0.0119], ["N", "2i", 0.3907, 0.1015, 0.0095], ["H", "2i", 0.1302, 0.0403, 0.1036], ["H", "2i", 0.2003, 0.6447, 0.0918], ["H", "2i", 0.3171, 0.8572, 0.0844], ["H", "2i", 0.3715, 0.4575, 0.1133], ["F", "2i", 0.0275, 0.9366, 0.7543], ["F", "2i", 0.172, 0.4409, 0.753], ["F", "2i", 0.1651, 0.85, 0.4148], ["F", "2i", 0.1746, 0.3193, 0.392], ["F", "2i", 0.2311, 0.6536, 0.4803], ["F", "2i", 0.2456, 0.9859, 0.6005], ["F", "2i", 0.3352, 0.1363, 0.4698], ["F", "2i", 0.4297, 0.4915, 0.6011], ["F", "2i", 0.397, 0.3757, 0.2411], ["F", "2i", 0.4429, 0.9035, 0.2672]], "relaxed_in": "r²SCAN+rVV10", "starting_structure": "a measured one from the Crystallography Open Database"}, "values": {"magnetic_order": "antiferromagnetic", "kind_of_order_is_decided_in_this_method": true, "net_moment_μB_per_formula_unit": 0.0, "site_moments_μB": {"Cu": [0.65, -0.65], "O2": [0.05, -0.05], "O4": [0.07, -0.07], "N1": [0.06, -0.06], "N2": [0.05, -0.05]}, "list_of_orders": [{"order": "the ground state's order (spins opposed in none of the Cu–Cu pairs at 4.65 Å, all at 6.70 Å, all at 6.73 Å and none at 14.96 Å)", "energy_meV_per_magnetic_atom": -2.5}, {"order": "spins opposed in none of the Cu–Cu pairs at 4.65 Å, all at 6.70 Å, all at 6.73 Å and all at 14.96 Å", "energy_meV_per_magnetic_atom": -2.5}, {"order": "spins opposed in all of the Cu–Cu pairs at 4.65 Å, all at 6.70 Å, none at 6.73 Å and all at 14.96 Å", "energy_meV_per_magnetic_atom": -2.3}, {"order": "spins opposed in all of the Cu–Cu pairs at 4.65 Å, all at 6.70 Å, none at 6.73 Å and none at 14.96 Å", "energy_meV_per_magnetic_atom": -2.3}, {"order": "parallel spins", "energy_meV_per_magnetic_atom": 0}]}, "ground_state": {"method": "r²SCAN+rVV10", "program": "dft", "energy_above_hull_meV_per_atom": 325}, "notes_on_the_results": {"notes": ["By their coarse meshes of k-points, the list's energies can be several meV off.", "Its volume ends 9% smaller than in the measured structure from which it began. The calculation leaves out thermal and zero-point expansion.", "Spins are parallel out to 4.65 Å, and opposed in all of the Cu–Cu pairs at 6.70 Å and in all at 6.73 Å. The spins form alternating (010) layers, 6.3 Å apart.", "This is the lowest state found from 22 collinear starts. The list's distances and energies, per Cu, are from rougher runs with fewer k-points, on the structure relaxed from parallel spins. With the two compared states relaxed and with the full k-points, this state lies 2.5 meV per Cu below parallel spins. The list leaves out further states, from −1.3 up."]}}